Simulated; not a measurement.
{"formula": "K4MnMo3O12", "space_group": "P-1", "property": "altermagnetism and spin splitting", "method": {"name": "r²SCAN+U (U = 1.7 eV on Mn and 2.7 eV on Mo)", "program": "dft", "known_error": "Its classing of a given order agreed with a second analysis for all 137 antiferromagnets in our tests, so it is as sure as the calculated order and structure."}, "notes": ["The remaining notes are on the crystal's structure and ground state.", "In our tests on oxides of divalent Mn or Ni, the gap in r²SCAN with a U was mostly too narrow, by up to 1.8 eV.", "r²SCAN+U can choose the wrong magnetic order, or give one to a crystal that really has none."], "values": {"is_altermagnet": false, "largest_spin_moment_within_a_sphere_μB": 4.1}, "structure": {"cell": {"a": 7.748, "b": 9.913, "c": 10.065, "alpha": 92.92, "beta": 106.54, "gamma": 105.44}, "sites": [["K", "1a", 0, 0, 0], ["K", "1d", 0.5, 0, 0], ["K", "2i", 0.1445, 0.5663, 0.8838], ["K", "2i", 0.2474, 0.5261, 0.4732], ["K", "2i", 0.2761, 0.2371, 0.7766], ["Mn", "2i", 0.3476, 0.1214, 0.4504], ["Mo", "2i", 0.1189, 0.8487, 0.6112], ["Mo", "2i", 0.2571, 0.8084, 0.2479], ["Mo", "2i", 0.3804, 0.3608, 0.1869], ["O", "2i", 0.0531, 0.6912, 0.2658], ["O", "2i", 0.1074, 0.1482, 0.4967], ["O", "2i", 0.104, 0.6713, 0.6311], ["O", "2i", 0.1757, 0.9461, 0.7767], ["O", "2i", 0.201, 0.4413, 0.1327], ["O", "2i", 0.2483, 0.9867, 0.2651], ["O", "2i", 0.2643, 0.7824, 0.0767], ["O", "2i", 0.3031, 0.9175, 0.5361], ["O", "2i", 0.3436, 0.2175, 0.0593], ["O", "2i", 0.387, 0.3084, 0.3568], ["O", "2i", 0.4032, 0.5117, 0.7904], ["O", "2i", 0.4623, 0.7739, 0.3599]], "relaxed_in": "r²SCAN+U (U = 1.7 eV on Mn and 2.7 eV on Mo)", "starting_structure": "a calculated one from the Materials Project"}, "ground_state": {"method": "r²SCAN+U", "program": "dft", "energy_above_hull_meV_per_atom": 0, "magnetic_order": "antiferromagnetic"}, "notes_on_the_results": {"notes": ["In the calculated order, spins are opposed in all of the Mn–Mn pairs at 3.78 Å. The real crystal's pattern can be another.", "It isn't an altermagnet, since an inversion takes one spin's atoms to the other's, which makes the two spins' bands the same at every k-point. None of the orders that were searched is one."]}}